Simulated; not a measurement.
{"formula": "Sr2MnSnCl8", "space_group": "P2/m", "property": "Bader charges", "method": {"name": "r²SCAN+U+rVV10 (U = 1.7 eV on Mn), with Bader's analysis of the density", "program": "our DFT code", "known_error": "In our tests on over 100 crystals, our DFT code's and VASP's mean charges of an element differed by 0.01 e in the median, and by about 0.3 e at most, in perchlorates, where our DFT code's match a calculation with all the electrons."}, "notes": ["A Bader charge is not an oxidation state: in a salt it's usually smaller, and in an alloy it also counts how the atoms share the space.", "Our own script averages the atoms' charges, and gives any maximum of the density on a bond between two like atoms of a non-metal or metalloid to those atoms.", "The values leave out spin–orbit coupling.", "The remaining notes are on the crystal's structure and ground state.", "In our tests on five chlorides and bromides, the gap in r²SCAN with a U was up to 1.5 eV too narrow.", "r²SCAN+U+rVV10 can choose the wrong magnetic order, or give one to a crystal that really has none."], "caution": "The crystal's structure or ground state is in some doubt; see the notes after the results.", "structure": {"cell": {"a": 6.28, "b": 8.485, "c": 6.475, "beta": 90.43}, "sites": [["Sr", "2i", 0, 0.2407, 0], ["Mn", "1g", 0.5, 0, 0.5], ["Sn", "1h", 0.5, 0.5, 0.5], ["Cl", "2m", 0.2661, 0, 0.1753], ["Cl", "2n", 0.25, 0.5, 0.1429], ["Cl", "4o", 0.2721, 0.2266, 0.6419]], "relaxed_in": "r²SCAN+U+rVV10 (U = 1.7 eV on Mn)", "starting_structure": "a calculated one from the Alexandria database"}, "values": {"mean_charges_e": {"Sr": 1.63, "Mn": 1.48, "Sn": 1.38, "Cl": -0.76}, "mean_basin_volumes_Å3": {"Sr": 18.7, "Mn": 11.7, "Sn": 23.1, "Cl": 33.6}}, "ground_state": {"method": "r²SCAN+U+rVV10", "program": "our DFT code", "energy_above_hull_meV_per_atom": 78, "magnetic_order": "antiferromagnetic", "kind_of_order_is_decided_in_this_method": false}, "notes_on_the_results": {"notes": ["The remaining notes are on the crystal's structure and ground state.", "The magnetic order is undecided, since the lowest states are too close to rank with confidence."]}, "run_times": {"this_property": ["Our DFT code, r²SCAN+U+rVV10 single point with Bader charges (24 atoms, 54 k-points, spin-polarised): 60 s on 16 vCPUs (Intel Xeon)."]}}